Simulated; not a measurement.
{"formula": "LiAgF5", "space_group": "I-4", "property": "optical response and colour of a metal", "method": {"name": "r²SCAN", "program": "dft", "known_error": "In our tests on 21 metals, its reflectance near 633 nm missed the measured one by 4 percentage points in the median, but by 19 to 28 in copper, TiN and AuAl₂, and in an earlier test by 38 in VN."}, "notes": ["The spectrum is that of independent particles, without local fields or spin–orbit coupling. The free electrons' damping isn't calculated, but taken as 0.1 eV. The transitions between bands are smeared by 0.1 eV, and their lifetimes, which would smooth peaks and dips, are left out.", "The lowest plasmon is taken as the first energy at which ε₁ rises through zero with an ε₂ under 2, or under 5 if that zero is sharp. The strongest peak of energy loss can lie far higher."], "caution": "Some of these results are doubtful; see the notes after them.", "values": {"unscreened_plasma_energy_of_free_electrons_eV": 3.08, "least_unscreened_plasma_energy_over_polarisations_eV": 0.06, "polarisation_of_plasmon_and_onset": "along c", "lowest_plasmon_eV": 4.19, "interband_onset_eV": 14.76, "width_of_clear_window_above_plasmon_eV": 10.56, "reflectance_percent": {"450 nm": 37, "550 nm": 41, "633 nm": 42, "650 nm": 41}, "permittivity_at_633_nm": {"ε1": 2.0, "ε2": 0.41}, "interband_ε2": {"0.5 eV": 0.0, "0.75 eV": 0.0, "1 eV": 0.01, "1.25 eV": 0.08, "1.5 eV": 0.17, "2 eV": 0.3, "3 eV": 1.7, "5 eV": 1.8}, "colour_CIELAB": {"L*": 70, "a*": 0, "b*": 4, "C*": 4}, "sunlight_absorbed_by_an_opaque_piece_percent": 60, "daylight_through_a_10_nm_film_percent": 74, "width_of_hyperbolic_range_eV": 3.16, "absorption_of_a_small_sphere_in_water_um2_per_um3": {"400 to 700 nm": 41, "700 to 1350 nm": 1.2}, "mean_interband_ε2_from_800_to_2500_nm": 0.05}, "structure": {"cell": {"a": 6.558, "c": 4.134}, "sites": [["Li", "2a", 0, 0, 0], ["Ag", "2c", 0, 0.5, 0.25], ["F", "2d", 0, 0.5, 0.75], ["F", "8g", 0.0843, 0.221, 0.2557]], "relaxed_in": "r²SCAN", "starting_structure": "a guess, made by putting other elements into another crystal's structure, and relaxing or resizing it with learned potentials"}, "ground_state": {"method": "r²SCAN", "program": "dft", "energy_above_hull_meV_per_atom": 7, "magnetic_order": "none"}, "notes_on_the_results": {"notes": ["A reflectance is a flat surface's at normal incidence, and the colour is that of its mirror reflection in daylight. They and ε are means over polarisations. The film is free-standing, and the sunlight is AM1.5G. The sphere is far smaller than the wavelength, and a value for a range is a mean over photon energy.", "The crystal is so anisotropic that the film is calculated from the whole tensor of ε, and not from its mean. The film's value is the daylight that passes through flat grains which are much wider than the wavelength, averaged over all their orientations, for unpolarised light that falls face on. A single crystal 10 nm thick would pass 52 to 84%, depending on its orientation. A film whose grains are far smaller than its thickness would pass 71%, by Bruggeman's effective medium. We haven't tested either model of the grains against a measured film, and grains of a size between them can give a value outside both.", "The free electrons' plasma energy is 3.08 eV (0.1 across c and 5.3 along c). The plasmon is given for light polarised along c, where the crystal conducts best. With the transitions between bands, the lowest plasmon lies at 4.19 eV, where that polarisation's ε₁ rises through zero and ε₂, with the free electrons' part, is 0.07. By axis, the lowest plasmons are: 6.41 eV across c and 4.19 eV along c.", "Up to 8 eV, the mean ε₂ of the transitions between bands has local peaks of 3.9 at 3.5 eV and 17 at 4.6 eV. For light polarised along c, the ε₂ of the transitions between bands first reaches 1 at 14.76 eV. It stays under 1 from the plasmon up to 14.76 eV, which is a clear window of 10.56 eV.", "At 633 nm, by axis, ε is 5.6 + 0.31i across c and −5.2 + 0.60i along c. Depending on the polarisation, it reflects 16% across c and 92% along c, a contrast of 75 points by the unrounded values.", "Between 0.5 and 5 eV, a small sphere of it in water absorbs with its most prominent peak at 2.20 eV, where its cross-section for each volume is 119 μm² per μm³ and ε is −3.6 + 0.67i for the polarisation that absorbs most. The sphere's plasmon needs ε₁ near −3.5 and a small ε₂.", "From 0.3 eV, the lowest energy that is looked at, to 3.46 eV the crystal is hyperbolic: ε₁ is negative for one polarisation and positive for another, and in both larger in size than ε₂. The loss matters least at 1.31 eV, where ε is 4.8 + 0.10i across c and −14 + 1.4i along c. Its upper end is set by the positive ε₁, and just beyond it ε is 5.2 + 5.5i across c. The next widest such range is from 4.83 to 6.37 eV.", "Its free electrons move almost only along one direction. Such a metal often opens a gap by a Peierls distortion, which needs a larger cell or less symmetry than the relaxation allows.", "The remaining notes are on the crystal's structure and ground state.", "The crystal's relaxation began in space group P1 with 7 atoms in the primitive cell, and ended within 0.03 Å of the higher symmetry of space group I-4.", "Learned potentials relaxed some other structures of this formula and put them higher, and DFT didn't calculate them, so one may still be lower.", "By the formula's charges, there are holes on its Ag or its anions, which r²SCAN may spread too far. So the real crystal may have moments or a gap, as most other salts with such holes do in our calculations."]}, "run_times": {"this_property": ["r²SCAN single point with independent-particle optics (7 atoms, 768 k-points, 384-point k-mesh for the optics, 58 bands, k·p interpolation between the k-points): 82 s on 4 vCPUs (Intel Xeon)."]}}